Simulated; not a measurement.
{"formula": "ScZrCu4Al2", "space_group": "P4/mmm", "property": "orbital make-up of the electronic states", "method": {"name": "r²SCAN, with Löwdin's projections of the states", "program": "our DFT code", "known_error": "In our tests on 61 crystals, our DFT code and VASP agreed within 0.05 eV on a centre and 1 point on a share nine times in ten, but another choice of orbitals often changes a share by 10 to 60% of itself, and typically moves a centre by 0.1 eV, or by 0.3 for an early metal's d and 0.7 for a metal's p."}, "notes": ["Our DFT code projects the states on free atoms' orbitals, made orthogonal by Löwdin's method, and our own script averages over energy, so counts and shares are approximate.", "A shell's centre is the mean energy of the middle 80% of its filled states, over all its element's atoms, and its marks are the means around their 10% and 90% points. Its count includes its share of the bonds, so a formally empty shell has one too.", "Energies are from the Fermi level, and states are counted down to −12 eV, or −17 for Sc 3d, Zr 4d and Al 3p. A shell may have gaps between its marks, so its centre is a mean and needn't be a level. Weight in a distant band can pull a mark far out, and the centre too.", "Densities of states are of both spins, and are converged to about 5%, except beside narrow peaks and in dips. Those at the Fermi level are averaged over about 0.1 eV, so beside a steep edge they take in its tail.", "The rest of the states lies in shells that aren't named, such as most elements' outer s, or in no orbital, as between the atoms. Most metals' empty p shells aren't projected on, so their neighbours' counts and shares take in part of that weight.", "The d shell of Sc is wide enough to take in part of the neighbours' states, so its weight in the filled states and at the Fermi level can be too high."], "structure": {"cell": {"a": 4.362, "c": 6.197}, "sites": [["Sc", "1a", 0, 0, 0], ["Zr", "1d", 0.5, 0.5, 0.5], ["Cu", "4i", 0, 0.5, 0.2455], ["Al", "1b", 0, 0, 0.5], ["Al", "1c", 0.5, 0.5, 0]], "relaxed_in": "r²SCAN", "starting_structure": "a calculated one from the Open Quantum Materials Database"}, "values": {"filled_shells": {"Sc 3d": {"electrons_per_atom": 2.1, "centre_eV": -2.42, "lower_mark_eV": -5.4, "upper_mark_eV": -0.5}, "Zr 4d": {"electrons_per_atom": 3.4, "centre_eV": -2.68, "lower_mark_eV": -5.6, "upper_mark_eV": -0.6}, "Cu 3d": {"electrons_per_atom": 9.7, "centre_eV": -3.63, "lower_mark_eV": -4.4, "upper_mark_eV": -2.7}, "Al 3p": {"electrons_per_atom": 2.8, "centre_eV": -3.16, "lower_mark_eV": -5.9, "upper_mark_eV": -0.8}}, "states_at_the_fermi_level_per_eV_per_atom": 0.23, "mean_states_per_eV_per_atom_in_ranges_from_the_fermi_level": {"−1.5 to 0 eV": 0.45, "−0.3 to 0 eV": 0.23, "0 to 0.3 eV": 0.24, "0 to 1.5 eV": 0.31}, "shares_at_the_fermi_level_percent": {"Zr 4d": 26, "Al 3p": 22, "Sc 3d": 21, "Cu 3d": 13, "the rest": 19}, "states_at_the_fermi_level_per_eV_per_atom_of_its_element": {"Sc 3d": 0.37, "Zr 4d": 0.46, "Cu 3d": 0.06, "Al 3p": 0.2}}, "ground_state": {"method": "r²SCAN", "program": "our DFT code", "energy_above_hull_meV_per_atom": 0, "magnetic_order": "none"}, "notes_on_the_results": {"notes": ["Within 1.5 eV of the Fermi level the density of states, per eV and atom and averaged over about 0.1 eV, is highest (0.63) at the upper end of that range. Within 1.5 eV of the Fermi level it is lowest (0.18) at +1.15 eV."]}, "run_times": {"this_property": ["Our DFT code, r²SCAN single point with density of states (8 atoms, 384 k-points, 2,475-point k-mesh for the density of states): 35 s on 4 vCPUs (AMD EPYC)."]}}